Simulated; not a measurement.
{"formula": "PbSb2O6", "space_group": "P-31m", "property": "Bader charges", "method": {"name": "r²SCAN, with Bader's analysis of the density", "program": "our DFT code", "known_error": "In our tests on over 100 crystals, our DFT code's and VASP's mean charges of an element differed by 0.01 e in the median, and by about 0.3 e at most, in perchlorates, where our DFT code's match a calculation with all the electrons."}, "notes": ["A Bader charge is not an oxidation state: in a salt it's usually smaller, and in an alloy it also counts how the atoms share the space.", "Our own script averages the atoms' charges, and gives any maximum of the density on a bond between two like atoms of a non-metal or metalloid to those atoms.", "The values leave out spin–orbit coupling.", "The remaining notes are on the crystal's structure and ground state.", "The gap in r²SCAN is typically 20 to 30% too narrow, by our tests.", "With spin–orbit coupling a gap in r²SCAN is usually too narrow, so it needn't be nearer the real one than the gap without."], "values": {"mean_charges_e": {"Pb": 1.56, "Sb": 3.04, "O": -1.27}, "mean_basin_volumes_Å3": {"Pb": 22.3, "Sb": 9.2, "O": 15.3}}, "structure": {"cell": {"a": 5.318, "c": 5.409}, "sites": [["Pb", "1a", 0, 0, 0], ["Sb", "2d", "1/3", "2/3", 0.5], ["O", "6k", 0.3792, 0, 0.2959]], "relaxed_in": "r²SCAN", "starting_structure": "a measured one from the Crystallography Open Database"}, "ground_state": {"method": "r²SCAN", "program": "our DFT code", "energy_above_hull_meV_per_atom": 0, "magnetic_order": "none"}, "run_times": {"this_property": ["Our DFT code, r²SCAN single point with Bader charges (9 atoms, 7×7×7 k-mesh): 11 s on 4 vCPUs (AMD EPYC)."]}}